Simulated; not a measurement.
{"formula": "CdZn7Se8", "space_group": "F-43m", "property": "point defect", "of": {"defect": "Se vacancy", "site": ["Se", "16e", 0.8692, 0.8692, 0.8692]}, "method": {"name": "HSE06 supercell at one k-point, with the atoms held where r²SCAN left them after a search in PBEsol, and corrected for its size", "program": "VASP 6.6.1, with our DFT code for the band gap and the permittivities, and pydefect 0.10.1 for the correction", "known_error": "Seven anion vacancies' levels were 0.5 eV from measured ones on average."}, "notes": ["Only the nearest neighbours are listed, so longer bonds may be left out.", "The remaining notes are on the crystal's structure and ground state.", "The gap in r²SCAN is typically 20 to 30% too narrow, by our tests."], "caution": "Some of these results are doubtful; see the notes after them.", "values": {"host_band_gap_eV": 2.21, "stable_charges": [2, 0], "further_charges_may_be_stable": true, "transition_levels": [{"charges": "+2/0", "above_valence_band_eV": 1.14, "below_conduction_band_eV": 1.07}]}, "structure": {"cell": {"a": 11.452}, "sites": [["Cd", "4a", 0, 0, 0], ["Zn", "4b", 0.5, 0.5, 0.5], ["Zn", "24g", 0.0007, 0.25, 0.25], ["Se", "16e", 0.3749, 0.3749, 0.3749], ["Se", "16e", 0.8692, 0.8692, 0.8692]], "relaxed_in": "r²SCAN", "starting_structure": "an ordered model of a disordered alloy, made by putting other elements into a structure from the Materials Project or the Crystallography Open Database and relaxing it with the learned potential PET-OMat"}, "ground_state": {"method": "r²SCAN", "program": "our DFT code", "energy_above_hull_meV_per_atom": 12, "magnetic_order": "none"}, "notes_on_the_results": {"notes": ["Charges from +2 to 0 were calculated, in a supercell of 64 atoms whose images lie 11.5 Å apart. There, at one mean-value k-point, away from Γ, VASP relaxed nine defect structures with PBEsol, and then, with r²SCAN, the best at each charge that the defect held. A relaxation stops, often at its first step in the second functional, once it is predicted to gain under 4 meV more in the first or 8 meV in the second, and that gain is counted. One that runs out of steps may have up to 50 meV left. The size correction (after Kumagai and Oba) uses a static permittivity of 9.6. Of two sites it is on the one that is lowest at a charge of +2, by 0.09 eV in PBEsol. Its other charges were started only there, and on another site its levels may differ.", "VASP then ran HSE06 on three of the defect's structures and on the perfect cell, with the atoms held. Those are the states that were stable in r²SCAN or might become so, and the hybrid hasn't tested any other charge. The valence-band top is the perfect cell's highest level, moved by r²SCAN's step from its k-point to the true top, and the gap of 2.2 eV is HSE06's by our DFT code.", "As the Fermi level rises through the gap, the defect's charge goes from +2 to 0. (+2/0) lies 1.14 eV above the valence-band top and 1.07 eV below the conduction-band bottom. It takes more than one electron at once (negative U), and there the charge +1 lies 0.34 eV higher. No negative state was found to be stable in the gap.", "Counting from the valence-band top, the study from r²SCAN's energies, in the same gap, has (+2/0) at 1.01 eV.", "At a charge of +2, its 3 nearest Zn (at first 2.45 Å away) move about 0.6 Å outwards, and its nearest Cd (at first 2.60 Å away) moves about 0.5 Å outwards. At a charge of 0, one Cd atom nearby moves 1.1 Å towards the site, and then has 2 Zn at 2.79 to 3.03 Å and 3 Se at 2.81 to 2.89 Å.", "No run was made at a negative charge, since the search stops where PBEsol shows no level of the defect's own for more electrons, so such a state isn't ruled out."]}, "run_times": {"this_property": ["Our DFT code, r²SCAN single point (16 atoms, 3×3×3 k-mesh): 6 s on 4 vCPUs (AMD EPYC).", "Our DFT code, HSE06 single point (16 atoms, 3×3×3 k-mesh): 28 s on 16 vCPUs (AMD EPYC).", "Our DFT code, r²SCAN single point with band energies (16 atoms, 4×4×4 k-mesh, bands at 4 k-points): 8 s on 4 vCPUs (AMD EPYC).", "Our DFT code, r²SCAN DFPT Γ-point phonons, permittivity and Born charges with their ground state (16 atoms, 4×4×4 k-mesh, 4×4×4 k-mesh for the density and further k-points of its own for the field's response): 78 s on 16 vCPUs (AMD EPYC).", "pydefect, finite-size charge corrections, 10 runs: 2 to 3 s each on 4 vCPUs, summing to 24 s.", "Its runs, timed or not, include those on the perfect crystal, and the semilocal search for the defect's structures."]}}